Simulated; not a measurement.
{"material": "amorphous Zr₆₇Ti₃₃ oxide", "family": "optical oxide films and glasses", "design": {"base": "Zr", "second": "Ti", "second_percent": 33, "third": null, "third_percent": 0, "fourth": null, "fourth_percent": 0}, "nominal_atomic_percent": {"O": 66.67, "Ti": 11.0, "Zr": 22.33}, "method": "One cell of this glass, which learned potentials quenched from the melt and DFT then relaxed. One cell's values scatter about the glass's. Springs kept the hot anions from pairing. So fast a quench leaves more disorder than a real glass has, and the composition may really crystallise or unmix. VASP then calculated the cells in r²SCAN+rVV10 at one k-point, without spin. A cell counts as relaxed if no force is over 0.15 eV/Å. A learned potential proposes how the ions follow a strain or a field, and directions in which it slides are pinned. That can leave one cell's modulus a fifth too high. The moduli are Voigt's averages, an upper bound. Neighbours are counted within 1.32 times the cation's usual distance to its three nearest anions, and their means are over the cations. The mean bond length averages each kind of bond's median. The formation energy is from the elements' crystals and molecules, whose runs had their own cutoff and k-meshes, with no correction. The electrons' responses are plain r²SCAN's. The spectrum is of independent electrons on a finer mesh, with the empty bands raised by HSE06's shift. Tauc's line is fitted where α is 30,000 to 200,000 per cm, and no gap is given where it ends well below the cells' lowest transitions. The index is at 633 nm, from ε∞ in a finite field, with that spectrum's dispersion.", "check_against_measurements": {"summary": "Against measurements on dense films and bulk glasses of oxides and oxynitrides, this method's mean error, and its root-mean-square error in a change, were: density 1% low and 5% (45 cases); Young's modulus 18% low and 21% (29 cases); index 1% high and 3% (34 cases); dielectric constant κ 3% low and 37% (76 cases); Tauc gap 13% low and 23% (31 cases, and 1 with no value). Over amorphous materials of all sorts, they were 1% high and 2% for 50 bond lengths, and 1% high and 13% for 53 coordination numbers. No formation energy or thermal conductivity was compared.", "properties": {"density": {"bar": "met", "least_change_taken_as_resolved": "12%"}, "Young's modulus": {"bar": "missed, with an error in a change of 21% (23% among films), against a bar of 11% and 64% for predicting no change", "least_change_taken_as_resolved": "26%"}, "refractive index": {"bar": "missed, with an error in a change of 4.1% among films, against a bar of 3.5% and 19% for predicting no change", "least_change_taken_as_resolved": "7%"}, "dielectric constant κ": {"bar": "missed, with an error in a change of 37% (45% among films), against a bar of 15% and 90% for predicting no change", "least_change_taken_as_resolved": "57%"}, "Tauc gap": {"bar": "missed, with an error in a change of 23%, against a bar of 9% and 39% for predicting no change", "least_change_taken_as_resolved": "26%"}, "mean bond length": {"bar": "missed, with an error in a change of 2.7% among films, against a bar of 2% and 22% for predicting no change", "least_change_taken_as_resolved": "4%"}, "mean coordination number": {"bar": "missed, with an error in a change of 13% (15% among films), against a bar of 10% and 69% for predicting no change", "least_change_taken_as_resolved": "17%"}}}, "known_limit": "In the comparison with measurements, five of nine films with much La or Zr had a calculated κ of 1.6 to 1.8 times the measured one, though two of LaLuO₃ had a third too little. So a rise in κ that comes from adding either may not be real.", "atoms_in_the_cell": {"O": 66, "Ti": 11, "Zr": 22}, "density_g_per_cm3": 5.024, "youngs_modulus_gpa": 131.742, "mean_coordination": 6.242, "mean_bond_length_angstrom": 2.079, "formation_energy_ev_per_atom": -3.55, "bulk_modulus_gpa": 128.101, "shear_modulus_gpa": 49.579, "failures": [], "structure_from_the_learned_potential": {"cubic_cell_side_angstrom": 10.595, "positions_angstrom": {"O": [[1.36, 9.428, 8.261], [7.93, 5.933, 3.666], [3.541, 7.526, 3.503], [4.609, 2.182, 8.823], [2.545, 3.83, 0.148], [2.358, 9.278, 0.178], [3.036, 1.299, 7.336], [1.09, 4.377, 8.487], [5.914, 7.104, 5.272], [8.962, 3.851, 4.967], [0.039, 8.343, 10.359], [3.484, 4.371, 7.943], [6.483, 4.192, 5.728], [8.838, 8.376, 8.457], [3.12, 2.894, 2.587], [4.668, 1.709, 0.859], [9.391, 0.323, 9.109], [3.719, 9.157, 7.387], [9.228, 3.3, 8.537], [0.448, 7.129, 6.784], [0.622, 3.042, 3.016], [6.746, 6.148, 7.601], [3.639, 6.45, 6.35], [4.867, 9.701, 4.763], [5.954, 2.293, 3.468], [0.486, 5.596, 1.805], [0.687, 1.873, 8.046], [2.179, 0.362, 2.122], [7.651, 10.419, 5.441], [8.607, 1.478, 3.736], [5.342, 4.998, 2.827], [6.94, 8.779, 3.193], [8.295, 2.383, 10.456], [10.42, 1.07, 1.019], [9.115, 9.164, 1.53], [1.712, 9.1, 5.26], [4.364, 7.392, 9.175], [6.3, 9.153, 7.115], [9.141, 5.236, 7.03], [2.377, 5.27, 3.704], [5.716, 1.735, 6.384], [1.091, 4.209, 5.758], [0.194, 3.362, 0.248], [2.573, 6.49, 0.867], [8.532, 7.848, 5.364], [1.394, 8.538, 2.598], [6.577, 3.662, 8.682], [9.962, 9.587, 3.957], [6.728, 0.578, 8.703], [3.859, 3.822, 5.301], [2.14, 1.385, 10.406], [8.764, 6.675, 1.617], [2.75, 0.842, 4.757], [7.235, 6.007, 10.435], [6.264, 3.617, 0.947], [10.104, 9.854, 6.507], [7.099, 0.744, 1.306], [8.677, 3.923, 2.181], [6.727, 8.696, 0.257], [1.768, 6.92, 8.886], [8.686, 1.663, 6.497], [4.282, 10.209, 9.619], [0.426, 1.564, 5.417], [4.542, 9.838, 1.975], [10.533, 6.816, 4.088], [9.77, 6.1, 9.643]], "Ti": [[6.429, 8.992, 5.054], [6.383, 9.697, 1.642], [0.189, 8.07, 8.512], [4.962, 3.088, 2.245], [0.055, 8.23, 5.378], [9.494, 0.439, 4.988], [1.992, 6.714, 2.494], [3.491, 0.205, 0.649], [1.582, 2.583, 1.238], [3.073, 8.641, 9.151], [9.966, 1.941, 9.576]], "Zr": [[4.871, 0.27, 7.713], [7.2, 2.357, 5.087], [10.136, 4.737, 3.418], [10.087, 3.259, 6.725], [8.831, 7.911, 3.196], [8.115, 5.049, 8.819], [2.276, 2.857, 4.458], [7.778, 5.874, 5.7], [0.582, 9.706, 1.199], [7.178, 5.273, 1.761], [2.471, 2.761, 8.869], [8.575, 7.795, 10.537], [8.76, 1.915, 1.748], [5.16, 7.426, 7.376], [1.087, 5.42, 10.432], [8.197, 10.199, 7.632], [5.145, 3.534, 7.188], [3.053, 9.657, 3.64], [1.937, 5.604, 7.128], [6.27, 2.082, 10.098], [4.212, 5.805, 4.383], [1.587, 0.183, 6.56]]}}, "structure_relaxed_by_dft": {"cubic_cell_side_angstrom": 10.586, "positions_angstrom": {"O": [[1.361, 9.429, 8.266], [7.912, 5.939, 3.661], [3.553, 7.514, 3.5], [4.602, 2.189, 8.814], [2.538, 3.839, 0.147], [2.347, 9.278, 0.179], [3.043, 1.306, 7.314], [1.073, 4.364, 8.46], [5.905, 7.107, 5.267], [8.946, 3.846, 4.955], [0.036, 8.332, 10.349], [3.47, 4.368, 7.943], [6.457, 4.196, 5.694], [8.821, 8.355, 8.447], [3.12, 2.884, 2.582], [4.672, 1.695, 0.852], [9.39, 0.312, 9.101], [3.707, 9.149, 7.378], [9.23, 3.298, 8.532], [0.438, 7.129, 6.782], [0.62, 3.046, 3.002], [6.711, 6.121, 7.593], [3.632, 6.435, 6.344], [4.862, 9.697, 4.778], [5.947, 2.266, 3.47], [0.508, 5.591, 1.805], [0.697, 1.862, 8.039], [2.178, 0.353, 2.127], [7.644, 10.429, 5.429], [8.619, 1.483, 3.733], [5.331, 4.972, 2.83], [6.932, 8.776, 3.193], [8.295, 2.369, 10.446], [10.427, 1.071, 1.028], [9.112, 9.168, 1.531], [1.712, 9.079, 5.272], [4.364, 7.385, 9.171], [6.3, 9.144, 7.11], [9.13, 5.237, 7.021], [2.389, 5.266, 3.692], [5.713, 1.738, 6.386], [1.072, 4.224, 5.723], [0.188, 3.353, 0.239], [2.575, 6.512, 0.838], [8.505, 7.86, 5.365], [1.39, 8.515, 2.606], [6.588, 3.643, 8.67], [9.964, 9.58, 3.955], [6.72, 0.578, 8.697], [3.841, 3.812, 5.312], [2.153, 1.388, 10.409], [8.78, 6.663, 1.62], [2.734, 0.831, 4.747], [7.241, 6.006, 10.423], [6.27, 3.602, 0.956], [10.098, 9.847, 6.502], [7.099, 0.745, 1.318], [8.668, 3.931, 2.175], [6.731, 8.705, 0.253], [1.765, 6.914, 8.875], [8.686, 1.659, 6.495], [4.273, 10.2, 9.609], [0.43, 1.57, 5.41], [4.535, 9.82, 1.971], [10.508, 6.805, 4.099], [9.773, 6.091, 9.634]], "Ti": [[6.432, 8.995, 5.059], [6.379, 9.699, 1.645], [0.18, 8.07, 8.508], [4.965, 3.066, 2.241], [0.051, 8.224, 5.372], [9.499, 0.45, 4.983], [2.017, 6.707, 2.476], [3.487, 0.197, 0.661], [1.584, 2.586, 1.241], [3.079, 8.644, 9.152], [9.956, 1.941, 9.566]], "Zr": [[4.872, 0.278, 7.698], [7.193, 2.35, 5.081], [10.129, 4.746, 3.425], [10.08, 3.266, 6.713], [8.819, 7.915, 3.191], [8.104, 5.045, 8.806], [2.268, 2.845, 4.457], [7.753, 5.879, 5.693], [0.578, 9.692, 1.208], [7.16, 5.278, 1.765], [2.475, 2.752, 8.864], [8.564, 7.784, 10.532], [8.764, 1.925, 1.754], [5.143, 7.421, 7.366], [1.081, 5.424, 10.414], [8.19, 10.192, 7.625], [5.143, 3.55, 7.189], [3.054, 9.644, 3.649], [1.924, 5.604, 7.124], [6.268, 2.08, 10.086], [4.22, 5.794, 4.388], [1.589, 0.176, 6.57]]}}, "run_times": ["melt and quench on the learned potential PET-MAD-S 1.6 (with VASP's single points, to correct its pressure), 6 runs (99 to 102 atoms): 5,709 to 6,135 s each on 4 vCPUs (Intel Xeon).", "r²SCAN+rVV10 relaxation in VASP, 6 runs (99 to 102 atoms): 321 to 2,216 s each on 16 vCPUs (AMD EPYC, Intel Xeon).", "r²SCAN response to a field in VASP, 4 runs (99 to 102 atoms): 1,593 to 2,811 s each on 16 vCPUs (AMD EPYC).", "r²SCAN+rVV10 force constants in VASP, 4 runs (99 to 102 atoms): 586 to 987 s each on 16 vCPUs (AMD EPYC, Intel Xeon).", "r²SCAN+rVV10 elastic constants in VASP, 6 runs (99 to 102 atoms): 744 to 1,284 s each on 16 vCPUs (AMD EPYC, Intel Xeon).", "HSE06 levels in VASP, 4 runs (99 to 102 atoms): 198 to 306 s each on 16 vCPUs (AMD EPYC).", "r²SCAN optical spectrum in VASP, 4 runs (99 to 102 atoms): 646 to 1,242 s each on 16 vCPUs (AMD EPYC)."]}